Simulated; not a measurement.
{"formula": "ZnVO3", "space_group": "Pnma", "property": "band gap", "method": {"name": "HSE06, without phonons or spin–orbit coupling", "program": "dft", "known_error": "In our tests on seven magnetic oxides of Ti or V, HSE06's gap was 0.9 to 2.2 eV wider than the measured one."}, "notes": ["HSE06's band edges were sought on its k-mesh, at points where the ground state's bands lie at or near their edges, and where its own levels pointed to a narrower gap. So a place that symmetry doesn't fix is usually taken from those bands, and is only rough.", "HSE06 can hold up moments and open a false gap in a compound that is really a metal, as many with one d electron or a mixed valence are.", "Coordinates of k are in the reciprocal axes of the conventional cell.", "The remaining notes are on the crystal's structure and ground state.", "r²SCAN+U can choose the wrong magnetic order, or give one to a crystal that really has none.", "A U can give moments to a compound with one d electron that really has none, as it does the metal SrVO₃, and VO₂, whose ions really pair."], "caution": "The crystal's structure or ground state is in some doubt; see the notes after the results.", "structure": {"cell": {"a": 5.065, "b": 7.505, "c": 5.073}, "sites": [["Zn", "4c", 0.0327, 0.25, 0.4917], ["V", "4a", 0, 0, 0], ["O", "4c", 0.4281, 0.25, 0.3886], ["O", "8d", 0.1912, 0.5612, 0.3317]], "relaxed_in": "r²SCAN+U (U = 1 eV on V)", "starting_structure": "a calculated one from the Alexandria database"}, "values": {"band_gap_eV": 2.07, "gap_type": "indirect", "valence_top_at": "near k = (0.47, 0.15, 0)", "conduction_bottom_at": "Γ", "least_direct_gap_eV": 2.11, "least_direct_gap_at": "zone-boundary point k = (0, 0.5, 0)", "sizes_of_the_largest_moments_within_atomic_spheres_μB": {"V": 0.79}}, "ground_state": {"method": "r²SCAN+U", "program": "dft", "energy_above_hull_meV_per_atom": 73, "band_gap_eV": 0.64, "magnetic_order": "antiferromagnetic"}, "notes_on_the_results": {"notes": ["The remaining notes are on the crystal's structure and ground state.", "Another structure of this formula, one built by analogy with a form of MgVO₃, in space group Cmcm, lies 68 meV per atom below the crystal."]}, "run_times": {"this_property": ["HSE06 single point with band energies (20 atoms, 32 k-points, bands at 3 k-points, spin-polarised): 52 s on 16 vCPUs (AMD EPYC)."]}}